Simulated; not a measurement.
{"formula": "SrPd(SO4)2", "space_group": "R-3", "property": "magnetic ordering temperature, exchange couplings and magnons", "method": {"name": "r²SCAN fit to collinear orders' energies, with a classical Monte Carlo", "program": "The DFT code and UppASD 6.0.2", "known_error": "On insulators in our tests, it came within a quarter of the measured ordering temperature for 8 of 17, and was mostly too high."}, "notes": ["These values belong to the calculated collinear order, which may well not be the real one, and another order would have others.", "The couplings are from the energies of collinear orders, with the relaxed crystal held. 6 runs were made, in cells of up to 24 atoms. The k-meshes have 36 to 49 points.", "They are fitted to E = −Σ J e·e over pairs of unit vectors, so a positive J favours parallel spins. There are 3 couplings, out to 9.1 Å, which take in those of longer bonds. The fit has no separate term for one bond within that reach, at 8.42 Å, so its coupling is either missing or taken in by others. They have as many terms as there are energies, so nothing tests the fit.", "The model leaves out anisotropy, which can hold a collinear order against a small gain.", "The Curie–Weiss temperature is much rougher than an ordering temperature, and can have the wrong sign where couplings compete.", "A coupling's neighbours are the number of such pairs that an atom of its first site has, on average.", "With the same couplings, quantum spins S would have mean-field and Curie–Weiss temperatures (S + 1)/S times as large as these classical ones.", "The remaining notes are on the crystal's structure and ground state.", "r²SCAN can choose the wrong magnetic order, or give one to a crystal that really has none."], "caution": "Some of these results are doubtful; see the notes after them.", "structure": {"cell": {"a": 4.862, "c": 21.516}, "sites": [["Sr", "3a", 0, 0, 0], ["Pd", "3b", 0, 0, 0.5], ["S", "6c", 0, 0, 0.2504], ["O", "6c", 0, 0, 0.3193], ["O", "18f", 0.0142, 0.2971, 0.7707]], "relaxed_in": "r²SCAN", "starting_structure": "a calculated one from the Alexandria database"}, "values": {"neel_temperature_K": null, "mean_field_temperature_K": null, "curie_weiss_temperature_K": -6.0, "model_keeps_the_order": false, "magnon_bandwidth_meV": null, "mean_spins_with_what_they_induce_μB": {"Pd": 2.0}, "chief_couplings": [{"pair": "Pd–Pd", "distance_Å": 4.86, "neighbours": 6, "spins": "67% opposed", "J_meV": -0.25}, {"pair": "Pd–Pd", "distance_Å": 7.7, "neighbours": 6, "spins": "33% opposed", "J_meV": 0.0}, {"pair": "Pd–Pd", "distance_Å": 9.11, "neighbours": 6, "spins": "opposed", "J_meV": -0.01}]}, "ground_state": {"method": "r²SCAN", "program": "dft", "energy_above_hull_meV_per_atom": 39, "magnetic_order": "antiferromagnetic"}, "notes_on_the_results": {"notes": ["All of one atom's couplings add up to: Pd +0.54 meV. In such a sum each counts as positive where it favours this order. In the model, parallel spins lie 1.0 meV per spin above this order, with the structure held.", "Cooled in UppASD, the model ends in a spiral or canted state, 0.11 meV per spin below this order. That gain is 28.8% of the cooled state's energy. In that state the Pd–Pd pairs at 4.86 Å that are parallel in this order have a mean cosine of −0.50, and the Pd–Pd pairs at 4.86 Å that are opposed in this order have a mean cosine of −0.50.", "In a classical Monte Carlo (UppASD) the cooled state orders at 0.89 K, against 2.9 K in mean field. Since that state isn't the collinear order that was calculated, neither of its temperatures is given as a value. In one direction its order has next to no stiffness, since its layers or chains are hardly coupled or since couplings cancel, and a lone layer or chain of such spins never quite orders. So the Monte Carlo's figure is only an estimate: the temperature at which the order spreads across the finite sample that was simulated, or across one of its layers. Whether and where the real crystal orders would depend on its anisotropy and on quantum fluctuations, which are left out.", "The remaining notes are on the crystal's structure and ground state.", "Without a U, the gap in r²SCAN of a compound with moments on an open d shell can be several times too narrow."]}, "run_times": {"this_property": ["r²SCAN single point, 4 runs (24 atoms, 36 k-points, spin-polarised): 7 to 11 s each on 16 vCPUs (AMD EPYC), summing to 35 s.", "r²SCAN single point, 2 runs (24 atoms, 49 k-points, spin-polarised): 22 s each on 4 vCPUs (Intel Xeon).", "UppASD, classical Heisenberg Monte Carlo temperature scan with the model's ground state (2 spins and 18 couplings per cell, supercells of some thousands of spins): 30 s on 16 vCPUs (AMD EPYC).", "Together these used 20 vCPU-minutes."]}}